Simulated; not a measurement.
{"fragment": "cyclo[CCHCHCHCHCH]", "formula": "C6H5", "covered_by": "C*, 8 in the cell, or 7.2 a nm²", "face": "Mo(321)", "about": "Part of a network of reactions for the thermal atomic layer deposition of Mo on itself. The slab was cut from the crystal at rev-vdW-DF2's lattice (a = 3.149 Å), and is 8.2 Å thick, with its lowest 45% of atoms held. It has narrow (110) terraces, between close-packed steps. In rev-vdW-DF2's tests of this slab with Cl, CO and an adatom, a finer k-mesh than the energies' moved an energy of adsorption by up to 0.02 eV (0.9%), a wider cell (where the site was the same) by 0.010 eV (0.5%), and more held layers by 0.007 eV (0.4%), where the percentages are of those energies' mean size.", "method": "Plane-wave PAW DFT in our DFT code. rev-vdW-DF2 made the structures and vibrations, from starts that learned potentials proposed, and r²SCAN+rVV10, optB88-vdW and RPBE are single points on those structures. optB88-vdW is close kin to rev-vdW-DF2, so their agreement shows little. RPBE has no dispersion, so it binds large fragments too weakly, to the slab and to each other. A star marks what is adsorbed. Energies are electronic, with no zero-point energy unless they say so. PET-MAD ran with D3 dispersion. The slab is Mo66, with its lowest 30 atoms held, in a cell of 1.11 nm² by 25 Å, with a dipole correction. Its k-mesh is 2×2 shifted for structures and 3×3 for energies, which are extrapolated from a Gaussian smearing of 0.2 eV. Each energy had a search for lower electronic states. rev-vdW-DF2's also tested for a magnet, and the other methods have spin only where it found one. In a bond or a structure the slab's atoms are marked (s) and the layer's (l), and z is from the slab's highest atom under the layer alone. Atoms count as bonded within 1.22 times the sum of their covalent radii plus 0.1 Å, and hollows of different stacking aren't told apart. Wavenumbers are with the slab held still, so by the reduced mass the stretch of a bond to one of its atoms is too low, by up to about half where that atom is much the lighter. The layer is held still too, so the stretch of a heavy atom's bond to one of its light atoms can be several times too low. The layer's copies are spectators, and whatever the equation names is added to them. Every structure has that same count, which stay whole on the slab but are arranged anew, and its energy is taken against the layer alone, as its own search arranged it, which needn't be the lowest way. What is added can squeeze the spectators into the rest of a small cell, which can cost more than on a wide face at this coverage. Only a metal atom that is added, bare or in a complex, may bond to spectators, and not if one of its ligands is their like. Any other bond to one counts as another species, and so as another step. Whether such a layer would form, or last at a process's temperature, isn't tested here.", "the_layer_alone_in_rev-vdW-DF2": {"copies_by_their_bonds": {"C to 5 Mo": 6, "C to 4 Mo": 2}, "it_rebuilds_the_face": "It moves atoms of the slab by up to about 0.9 Å."}, "known_errors": ["Against 9 binding energies of H, O and small molecules on Ru, Rh and Ir, derived from measurements, the mean absolute error was 0.33 eV (29% of the mean size) in rev-vdW-DF2, 0.49 (43%) in r²SCAN+rVV10, 0.33 (29%) in optB88-vdW and 0.29 (25%) in RPBE. In rev-vdW-DF2, all of them were too strong. RPBE's error is mostly that of NH₃ and two alkanes, which it binds too weakly or not at all. In rev-vdW-DF2, 7 differences between them of over 0.2 eV (0.61 on average) were 25% off, and 100% had the right sign. So rev-vdW-DF2 missed our pass mark (0.2 eV and 25%, with differences under 50% off and 85% right in sign). Trends between faces are barely tested. No measured case had a halogen, a precursor or a large ligand, or was on Mo or a compound.", "That check is of clean faces. Among spectators only two values were checked, water's binding among O on Ru and CO's barrier to burning among O on Rh (with 0.44 of a layer, against the measured 0.5), and the mean absolute error was 0.18 eV (20% of the mean size) in rev-vdW-DF2, 0.33 (37%) in r²SCAN+rVV10, 0.18 (21%) in optB88-vdW and 0.27 (30%) in RPBE. These are too few for a pass.", "A lower arrangement may exist. A fragment that is no step's reactant has seldom had such a start.", "Of 161 random states and tops on covered faces, a search twice as long from another seed found one lower by over 0.1 eV for 29 (18%), by 1.12 eV at most, and only a higher one for 25. It found one for 1 of the 2 that had none.", "In 14 random cases with no spin in the narrower cells, VASP's r²SCAN+rVV10 gave the saddles' heights over their two ends within 0.008 eV of this program's on average (1.0% of their mean size), and 0.04 eV at worst."], "search": "The learned potential PET-MAD relaxed 68 starts, and then 32 changes to the lowest. Some were set aside, as it bonded to a spectator (11 starts); two spectators came within bonding distance (9 starts); it broke up (2 starts); one of the slab's atoms left its site (1 start). Another learned potential relaxed the lowest again. DFT relaxed 5 of the proposed structures.", "reaction": "6 CH4(g) → cyclo[CCHCHCHCHCH]* + 9.5 H2(g)", "its_energy_eV": {"covered": {"rev-vdW-DF2": 4.93, "r²SCAN+rVV10": 5.72, "optB88-vdW": 5.1, "RPBE": 7.36, "range": "2.43 eV, 42% of their mean size (0.79 eV without RPBE)", "signs": "agree"}, "clean": {"rev-vdW-DF2": 4.46, "r²SCAN+rVV10": 5.12, "optB88-vdW": 4.64, "RPBE": 6.72}}, "rise_from_the_clean_face_eV": {"rev-vdW-DF2": 0.47, "r²SCAN+rVV10": 0.6, "optB88-vdW": 0.46, "RPBE": 0.64, "range": "0.18 eV, 33% of their mean size (0.14 eV without RPBE)", "signs": "agree"}, "in_rev-vdW-DF2": {"bonded": "C to 3 Mo; C to 1 Mo (×3); C to 2 Mo (×2); H to 1 Mo", "bonded_on_the_clean_face": "C to 3 Mo; C to 1 Mo (×3); C to 2 Mo (×2); H to 1 Mo", "bonds_to_the_slab_Å": {"C1–Mo(s)": [2.13, 2.59, 2.66], "C2–Mo(s)": [2.38], "C4–Mo(s)": [2.26], "C6–Mo(s)": [2.46, 2.56], "C8–Mo(s)": [2.13], "C10–Mo(s)": [2.41, 2.47], "H11–Mo(s)": [2.07]}, "own_bonds_Å": {"C1–C2": 1.45, "C2–C4": 1.41, "C4–C6": 1.45, "C6–C8": 1.46, "C1–C10": 1.49, "C8–C10": 1.48}, "bader_charge_e": -1.31, "bader_charges_e": {"C1": -0.45, "C2": -0.14, "C4": -0.18, "C6": -0.2, "C8": -0.22, "C10": -0.27}, "work_function_eV": {"the_layer_alone": 4.57, "with_it": 4.03}, "wavenumbers_cm-1": "128 175 195 251 262 339 401 493 561 578 593 691 743 805 822 835 894 915 946 1010 1082 1094 1186 1223 1303 1330 1361 1399 2504 3047 3053 3061 3079", "to_the_nearest_spectators_Å": ["H11–C(l) 3.09", "C6–C(l) 3.16", "C1–C(l) 3.24"], "structure_Å": "C1 0.00 0.00 0.30; C2 0.35 -1.08 1.19; H3 1.39 -1.41 1.25; C4 -0.62 -1.62 2.07; H5 -0.35 -2.36 2.83; C6 -1.95 -1.06 2.05; H7 -2.67 -1.48 2.75; C8 -2.16 0.33 1.63; H9 -2.67 1.05 2.27; C10 -1.24 0.79 0.57; H11 -1.08 1.90 0.74; Mo(s) -1.62 0.38 -1.78; Mo(s) 0.28 -1.49 -1.80; Mo(s) 1.30 0.98 -1.08; Mo(s) -1.20 -2.50 0.07; Mo(s) -3.23 -0.55 0.01; Mo(s) -0.74 2.91 -1.04; C(l) -0.99 4.81 -0.30; C(l) -3.14 -2.54 -0.48; C(l) 1.23 2.93 -0.33"}, "doubts": ["Some of these results are doubtful; see the notes after them."], "notes_on_the_results": {"doubts": ["cyclo[CCHCHCHCHCH]*, with the layer, moves an atom of the slab by about 1.08 Å, so it doesn't simply lie on the face as that was cut."]}, "run_times": ["a search for a fragment's layers with the learned potential PET-MAD (84 atoms): 1,923 s on 16 vCPUs (AMD EPYC).", "anneals by molecular dynamics, and relaxations with a learned potential, and not DFT (74 atoms): 122 s on one shared H100.", "relaxations with a learned potential, and not DFT, 2 runs (74 to 85 atoms): 1 to 3 s each on one shared H100.", "rev-vdW-DF2 relaxation of a slab in our DFT code, 10 runs (74 to 85 atoms): 78 to 382 s each on 16 vCPUs (AMD EPYC, Intel Xeon).", "rev-vdW-DF2 single point on a slab in our DFT code, with a search for lower electronic states, 4 runs (74 to 85 atoms): 202 to 1,642 s each on 16 vCPUs (AMD EPYC, Intel Xeon).", "a search for a fragment's poses with the learned potential PET-MAD (77 atoms): 728 s on 16 vCPUs (Intel Xeon).", "a search for a fragment's poses among spectators with the learned potential PET-MAD (85 atoms): 562 s on 16 vCPUs (AMD EPYC).", "r²SCAN+rVV10 single point on a slab in our DFT code, with a search for lower electronic states, 2 runs (74 to 85 atoms): 228 to 235 s each on 16 vCPUs (AMD EPYC, Intel Xeon).", "optB88-vdW single point on a slab in our DFT code, with a search for lower electronic states, 2 runs (74 to 85 atoms): 102 to 145 s each on 16 vCPUs (Intel Xeon).", "RPBE single point on a slab in our DFT code, with a search for lower electronic states, 2 runs (74 to 85 atoms): 45 to 64 s each on 16 vCPUs (AMD EPYC, Intel Xeon).", "rev-vdW-DF2 force constants of an adsorbate by finite differences in our DFT code, 2 runs (85 atoms): 647 to 1,058 s each on 16 vCPUs (AMD EPYC, Intel Xeon)."]}